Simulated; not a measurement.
{"formula": "Y2NiIrIn4", "space_group": "Amm2", "property": "relaxed structure and formation energy", "method": {"name": "r²SCAN", "program": "dft", "known_error": "On alloys and other crystals with few anions or none in our tests, it missed measured formation enthalpies by 0.05 eV per atom and volumes by 1.5% on average. Its competing phases and elements may have used any of our builds. Put on one zero, their energies agreed within 0.13 meV per atom in nine of ten, but about one magnetic run in fifty ended in another state."}, "notes": ["A learned potential took the relaxation's first steps, and DFT finished it. No distortion of lower symmetry was looked for, except any that an order of spins or orbitals brings, so the crystal may be unstable against one.", "The values with spin–orbit coupling rest on a further run, with no atom moved. All the others leave it out.", "The hull is built from a list of measured and predicted phases of these elements, in the same method. Most of those were relaxed by a learned potential and then loosely by DFT, which in a few left the potential's cell as it was.", "In our tests the cohesive energies of 22 transition metals missed by 0.4 eV per atom on average, and a compound carries its elements' errors in proportion.", "The states at the Fermi level are averaged over about 0.1 eV.", "A label such as Y1 counts that element's sites, in the structure's order.", "The formation energy is relative to hcp Y (ferromagnetic in r²SCAN, unlike the real metal; the moments lower that metal by about 40 meV per Y atom), ferromagnetic fcc Ni, fcc Ir and tetragonal In.", "Our list of phases has no other structure of this formula, so none was compared."], "structure": {"cell": {"a": 7.568, "b": 4.323, "c": 10.373}, "sites": [["Y", "2a", 0, 0, 0], ["Y", "2b", 0.5, 0, 0.1394], ["Ni", "2a", 0, 0, 0.2821], ["Ir", "2b", 0.5, 0, 0.852], ["In", "4c", 0.1931, 0, 0.7104], ["In", "4c", 0.2932, 0, 0.4235]], "relaxed_in": "r²SCAN", "before_relaxation": {"source": "a calculated one from the Open Quantum Materials Database", "space_group": "Amm2", "cell": {"a": 7.612, "b": 4.37, "c": 10.418}, "sites": [["Y", "2a", 0, 0, 0], ["Y", "2b", 0.5, 0, 0.1414], ["Ni", "2a", 0, 0, 0.2812], ["Ir", "2b", 0.5, 0, 0.8537], ["In", "4c", 0.1938, 0, 0.7102], ["In", "4c", 0.2927, 0, 0.4259]]}}, "values": {"formation_energy_eV_per_atom": -0.601, "energy_above_hull_meV_per_atom": 8, "cohesive_energy_eV_per_atom": 4.3, "band_gap_eV": 0.0, "states_at_fermi_level_per_eV_per_atom": 0.55, "unenhanced_sommerfeld_coefficient_mJ_per_K2_per_mol_of_atoms": 1.3, "density_g_per_cm3": 8.69, "volume_Å3_per_atom": 21.21, "magnetic_order": "none", "formation_energy_with_spin_orbit_eV_per_atom": -0.602, "band_gap_with_spin_orbit_eV": 0.0, "states_at_fermi_level_with_spin_orbit_per_eV_per_atom": 0.54, "dimensions_of_bonding": 3, "is_polar": true, "nearest_neighbours_Å": {"Ni–In": 2.66, "Ir–In": 2.75, "Y–Ni": 2.93, "Y–Ir": 2.98}, "neighbours": {"Y1": "3 Ni (1 at 2.93 and 2 at 3.13 Å) and 10 In (4 at 3.20, 2 at 3.34 and 4 at 3.40 Å)", "Y2": "3 Ir (1 at 2.98 and 2 at 3.09 Å) and 10 In (4 at 3.26, 2 at 3.34 and 4 at 3.48 Å)", "Ni": "6 In (2 at 2.66 and 4 at 2.71 Å) and 3 Y (1 at 2.93 and 2 at 3.13 Å)", "Ir": "6 In (2 at 2.75 and 4 at 2.77 Å) and 3 Y (1 at 2.98 and 2 at 3.09 Å)", "In1": "2 Ni at 2.71 Å, 1 Ir at 2.75 Å, 4 In (1 at 2.92, 1 at 3.07 and 2 at 3.18 Å) and 5 Y (2 at 3.26, 1 at 3.34 and 2 at 3.40 Å)", "In2": "1 Ni at 2.66 Å, 2 Ir at 2.77 Å, 4 In (1 at 3.07, 1 at 3.13 and 2 at 3.18 Å) and 5 Y (2 at 3.20, 1 at 3.34 and 2 at 3.48 Å)"}, "lowest_mixture_of_other_formulas": [{"formula": "Y3Ir2In4", "space_group": "P-6", "share_of_atoms": 0.469, "formation_energy_eV_per_atom": -0.767, "structure_is_by_analogy": true}, {"formula": "YNi4In6", "space_group": "I-42m", "share_of_atoms": 0.344, "formation_energy_eV_per_atom": -0.34, "structure_is_from": "Alexandria"}, {"formula": "Y3IrIn5", "space_group": "P-62m", "share_of_atoms": 0.188, "formation_energy_eV_per_atom": -0.704, "structure_is_from": "Alexandria"}], "energy_above_that_mixture_meV_per_atom": 8}, "notes_on_the_results": {"notes": ["No lower state came from starting with parallel spins."]}, "run_times": {"relaxation_and_ground_state": ["The learned potential PET-OMat, first guess at the structure, which DFT may not use (8 atoms): 9 s on 4 vCPUs (AMD EPYC).", "r²SCAN single point, 5 runs (8 atoms): from 18 s (72 k-points, spin-polarised) to 29 s (540 k-points) on 4 vCPUs (AMD EPYC), summing to 2.0 min.", "r²SCAN relaxation, 2 runs (8 atoms): 15 s (240 k-points, 6 steps) and 18 s (540 k-points, 5 steps) on 16 vCPUs (AMD EPYC).", "r²SCAN single point with band energies (8 atoms, 288 k-points, bands at 244 k-points): 11 s on 16 vCPUs (AMD EPYC).", "r²SCAN single point with density of states (8 atoms, 108 k-points, 864-point k-mesh for the density of states): 29 s on 4 vCPUs (AMD EPYC).", "r²SCAN+SOC single point with density of states (8 atoms, 108 k-points, 864-point k-mesh for the density of states): 27 s on 16 vCPUs (AMD EPYC).", "Together these used 29 vCPU-minutes."]}}